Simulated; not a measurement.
{"property": "capture of carriers at a defect's level", "host": "α-Al₂O₃", "formula": "Al2O3", "space_group": "R-3c", "defect": "Cl on a site of O next to F on a site of O", "symbol": "Cl_O–F_O", "level": "(+3/+2)", "series": ["Capture at the levels of Cl_O–F_O in α-Al₂O₃", "Capture at the (+3/+2) level of Cl_O in α-Al₂O₃, alone and with a neighbouring defect", "Capture at the (+3/+2) level of F_O in α-Al₂O₃, alone and with a neighbouring defect"], "method": "Every value is calculated by DFT, and not measured, in our plane-wave PAW DFT code. Each is under its method's name: the screened hybrid HSE06; DD-r²SCAN, which is r²SCAN with a share of 1/ε∞ = 0.322 of unscreened exact exchange; the middle-range hybrid HISS; or plain r²SCAN, whose gap is too narrow. The cell has 190 sites, on r²SCAN's lattice, with one mean-value k-point and smooth cutoffs centred on 510 eV (HSE06 and HISS) and 570 eV (DD-r²SCAN and r²SCAN). Each charge's start came from a search of many sites, shapes and spins in r²SCAN and HSE06, on an earlier build. HSE06 relaxed those starts. To find two states that a downhill path joins, one charge's structure is then given the other charge and relaxed. Each method relaxed both states at those spins, and followed each along the line through the minima, with closed shells kept unpolarised. Lower electronic states were searched for at both minima's structures, and not at the other points. The points take a looser SCF tolerance than the default, which moved a test's energy by under 0.2 meV. Where the carrier leaves its orbital on the defect, the difference of the two curves is extended as a straight line. Levels have Kumagai and Oba's correction (Phys. Rev. B 89, 195205), and count from that method's own band edges. The ions beyond the cell are added, as a second vibration that a point charge displaces, to the relaxation energies, Huang–Rhys factors, light, barriers and cross-sections. Cross-sections follow Alkauskas, Yan and Van de Walle (Phys. Rev. B 90, 075202), on each method's anharmonic curves. All take HSE06's electron–phonon coupling with the bands within 26 meV of the edge, uncorrected for the cell's charge, and a point charge's Sommerfeld factor at HSE06's harmonic mean mass. That analysis is by our own code. There is no spin–orbit coupling, dispersion term, vibrational entropy or narrowing of the gap by vibrations.", "lab_check": {"result": "This kind missed most of the marks that were set before it was compared with measurements. Only its levels passed. The figures are HSE06's, mostly for Si, Ge and GaN, and no gate oxide or silicon nitride was checked.", "levels": "Passed in HSE06 and DD-r²SCAN, and missed in the other two. 55 of 57 were found, and missed by 0.13 eV on average (10% of the gap), and by up to 0.67. DD-r²SCAN's missed by 0.13, HISS's by 0.18 and r²SCAN's by 0.28. Differences within a host missed by 0.14 eV, which is 90% of their mean size, though those over 0.2 eV had the right sign in 93% of pairs. The only three in oxides (Ga₂O₃ and ZnO) were all about 0.4 eV too shallow (34 to 71% of their depth). HSE06's gaps of GaN and AlN are 8% too narrow, and the other hybrids' 5 to 16% too wide. Oxides' gaps may be further off.", "relaxation_energies": "Missed. 20 were too large by 0.17 eV on average (53% of the measured mean), as an offset and not a factor, and the other hybrids' were larger still. In GaN about 0.07 eV of that comes from how the measured ones are defined. Changes within a host were good to 28%, and those over 0.1 eV had the right sign in 96% of pairs. Ten phonon energies were 37% too low, largely as they leave out the ions beyond the cell.", "light": "Missed. All 16 energies were too low, by 0.45 eV on average (17%; DD-r²SCAN's missed by 12% and HISS's by 11%) and by up to 1.3 in ZnO, though changes over 0.2 eV within a host all had the right sign. Ten widths in GaN were within 11% on average, but their order was unreliable.", "cross_sections": "Missed badly. 30 of 44 got a value. The 16 that release under three times their relaxation energy were off by a median factor of 10, and by up to 10⁵. The other 14 were off by a median factor of about 6,000, and by up to 10¹⁰ or more, nearly all too low, as were all 7 at attractive centres.", "barriers": "Missed. The cross-sections' own had a value for only 11, which missed by 0.02 eV on average, or as much as their size. Of the 16 classical barriers on the curves, 8 were under 0.1 eV, and the rest were 0.12 to 2.3 eV. So a high barrier or a small cross-section here doesn't show that the real capture is slow."}, "known_error": "A random sample, of 69 levels of 25 defects, was repeated in HSE06 in a cell about twice as large, at one k-point. In gaps over 2 eV the levels moved by 0.3% of the gap on average, the relaxation energies by 1.5% of their mean and the barriers by 5% of theirs. In narrower gaps those were 1.3%, 7% and 27%, the last mostly in a few cases. Cross-sections typically moved under twofold, but at worst by over 10⁵ (in Ge). By the later, fuller set of those repeats, about one in nine distances between the minima, and one in seven Huang–Rhys factors, moved by 10% or more. Searching 26 crossings in all coordinates changed their barriers by about 20% of their mean, and lowered 5 by over 0.1 eV. In a small cell, VASP's HSE06 repeated 172 sums of the two relaxation energies to 0.3% of their mean in the wider gaps, and to 0.5% in the narrower. In one more it ended in another electronic state, and was 55% higher. A barrier that rests on an extended curve is rough. Searching 61 defects again, with three times the random moves, found a lower state at 7 of their 183 stable charges (4%).", "definitions": "Q is the mass-weighted distance along the straight line from the higher charge's minimum (x = 0) to the lower's (x = 1). A charge's relaxation energy is its energy at the other's structure above its own minimum. Its phonon energy is from the cell's curvature along Q about that minimum, and its Huang–Rhys factor counts the phonons in its relaxation. A barrier on the curves is the least classical energy at which the two states meet, with the carrier at its band's edge. Tunnelling or a crossing off the line can make a real activation energy far lower, and a repulsive centre's field adds to it. Marcus's is (released − λ)²/4λ, for the mean relaxation energy λ, where the two are within twofold. A capture is inverted if it releases more than the final charge's relaxation energy. Light's energies are vertical ones, between the level and that band's edge. They're given where they lie in the gap and both charges keep the carrier on the defect, and don't show that it glows. A width is at half height, for a Gaussian. It takes one vibration along the line for all those in the cell, and so is narrower than they would give wherever soft and stiff ones both take part. A cross-section is for direct capture by many phonons alone, into one final structure, and is the coefficient over √(3kT/m), with the density-of-states mass. It leaves out capture through excited or hydrogen-like states, other vibrations, Auger capture and light, so a real one can be far larger. The carrier is taken to be in its band, though many oxides trap holes by themselves. A host's atom between the sites, with an empty site beside it, has sometimes just swung aside by about 1 Å, with its bonds whole. A small v is a vacancy.", "notes_with_values_in_HSE06_unless_they_name_another_method": ["Some of these results are doubtful; see the notes after them."], "band_gap_eV": {"HSE06": 8.11, "DD-r²SCAN": 10.15, "HISS": 9.45, "r²SCAN": 7.15}, "level_above_valence_band_eV": {"HSE06": 0.45, "DD-r²SCAN": 1.52, "HISS": 0.96, "r²SCAN": -0.2}, "distance_between_the_minima_u½Å": {"HSE06": 1.78, "DD-r²SCAN": 1.9, "HISS": 1.88, "r²SCAN": 1.59}, "longest_move_of_an_atom_Å": {"HSE06": 0.18, "DD-r²SCAN": 0.2, "HISS": 0.2, "r²SCAN": 0.15}, "part_of_each_relaxation_energy_from_ions_beyond_the_cell_eV": 0.39, "states": [{"charge": 3, "net_spin_μB": 1, "structure_in_HSE06": "One Al lies between the sites, with 6 O at 1.80 to 2.08 Å. One F lies on a 4-fold site of O, with 3 Al at 1.84 to 2.30 Å. One Cl lies on a 4-fold site of O, with 3 Al at 2.18 to 2.23 Å, 1 F at 2.58 Å and 5 O at 2.59 to 2.77 Å. A 6-fold site of Al is empty, 1.52 Å from the Al, 2.18 Å from the F and 1.77 Å from the Cl.", "relaxation_is_a_rough_one_from_an_extended_curve_in": "HSE06 and r²SCAN", "relaxation_energy_eV": {"HSE06": 1.3, "DD-r²SCAN": 1.58, "HISS": 1.56, "r²SCAN": 1.03}, "phonon_energy_meV": {"HSE06": 50, "DD-r²SCAN": 52, "HISS": 53, "r²SCAN": 47}, "Huang_Rhys_factor": {"HSE06": 22.0, "DD-r²SCAN": 26.0, "HISS": 26.0, "r²SCAN": 17.0}}, {"charge": 2, "net_spin_μB": 0, "structure_in_HSE06": "One Al lies between the sites, with 6 O at 1.79 to 2.11 Å. One F lies on a 4-fold site of O, with 3 Al at 1.85 to 2.21 Å. One Cl lies on a 4-fold site of O, with 3 Al at 2.14 to 2.22 Å, 5 O at 2.61 to 2.72 Å and 1 F at 2.63 Å. A 6-fold site of Al is empty, 1.50 Å from the Al, 2.18 Å from the F and 1.83 Å from the Cl.", "relaxation_energy_eV": {"HSE06": 1.55, "DD-r²SCAN": 1.72, "HISS": 1.72, "r²SCAN": 1.34}, "phonon_energy_meV": {"HSE06": 57, "DD-r²SCAN": 58, "HISS": 59, "r²SCAN": 57}, "Huang_Rhys_factor": {"HSE06": 24.0, "DD-r²SCAN": 26.0, "HISS": 26.0, "r²SCAN": 20.0}}], "electron_capture": {"reaction": "Cl_O–F_O(+3) + e⁻ → Cl_O–F_O(+2)", "centre": "attractive", "energy_released_eV": {"HSE06": 7.66, "DD-r²SCAN": 8.63, "HISS": 8.48, "r²SCAN": 7.35}, "barrier_on_the_curves_eV": {"HSE06": "over 2.5", "DD-r²SCAN": "over 2.5", "HISS": "over 2.5", "r²SCAN": "over 2.5"}, "Marcus's_barrier_eV": {"HSE06": "over 2.5", "DD-r²SCAN": "over 2.5", "HISS": "over 2.5", "r²SCAN": "over 2.5"}, "emitted_light_eV": {"HSE06": 6.11, "DD-r²SCAN": 6.91, "HISS": 6.76, "r²SCAN": 6.01}, "its_width_at_0_K_eV": {"HSE06": 0.78, "DD-r²SCAN": 0.79, "HISS": 0.8, "r²SCAN": 0.76}, "doubts_on_the_cross_section": "In HSE06 the capture releases over three times its relaxation energy, where one vibration gives far too little, and other routes usually take over. An attractive centre often captures much faster through its hydrogen-like states.", "direct_multiphonon_cross_section_at_300_K_cm²": {"HSE06": "under 1e-24", "DD-r²SCAN": "under 1e-24", "HISS": "under 1e-24", "r²SCAN": "under 1e-24"}, "in_HSE06": {"coupling_eV_per_u½Å": 0.0074, "coupling_taken_at": "Cl_O–F_O(+3)", "Sommerfeld_factor_at_300_K": 30.0}}, "hole_capture": {"reaction": "Cl_O–F_O(+2) + h⁺ → Cl_O–F_O(+3)", "centre": "repulsive", "energy_released_eV": {"HSE06": 0.45, "DD-r²SCAN": 1.52, "HISS": 0.96, "r²SCAN": -0.2}, "barrier_on_the_curves_eV": {"DD-r²SCAN": 0.0, "HISS": 0.07}, "Marcus's_barrier_eV": {"HSE06": 0.17, "DD-r²SCAN": 0.0, "HISS": 0.07, "r²SCAN": 0.41}, "absorbed_light_that_frees_the_carrier_eV": {"HSE06": 2.0, "DD-r²SCAN": 3.24, "HISS": 2.68, "r²SCAN": 1.14}, "doubts_on_the_cross_section": "A point charge overstates the repulsion of so heavy or weakly screened a carrier.", "direct_multiphonon_cross_section_at_300_K_cm²": {"HSE06": 1.1e-22, "DD-r²SCAN": 1.8e-20, "HISS": 2.5e-21, "r²SCAN": "under 1e-24"}, "its_range_among_the_hybrids_in_decades": 2.2, "in_HSE06": {"coupling_eV_per_u½Å": 0.019, "coupling_taken_at": "Cl_O–F_O(+3)", "Sommerfeld_factor_at_300_K": 5.9e-06, "coefficient_at_300_K_cm³_per_s": 8.5e-16, "cross_section_cm²": {"150 K": 1.1e-24, "450 K": 1.4e-21}, "its_activation_energy_near_300_K_eV": 0.17}}, "agreement_between_methods": {"the_level_lies": {"in the gap's lower half": "HSE06, DD-r²SCAN and HISS", "outside the gap": "r²SCAN"}, "the_lower_barrier_on_the_curves_is": {"the hole's": "HSE06, DD-r²SCAN, HISS and r²SCAN"}, "the_electron's_capture_is": {"inverted": "HSE06, DD-r²SCAN, HISS and r²SCAN"}, "the_hole's_capture_is": {"not inverted": "HSE06, DD-r²SCAN, HISS and r²SCAN"}, "range_of_λ_among_the_hybrids_as_percent_of_its_mean": 14}, "atoms_in_HSE06": {"orbital_that_takes_the_carrier": "By Löwdin's projections at x = 0.5 and one k-point, which can make like atoms differ, it has 64% on O7 (mostly p), 16% on O10 (mostly p) and 6% on Cl1 (mostly p), and 4% on the half of the atoms that is furthest from the defect.", "bonds_and_near_distances_that_change_most_Å_from_+3_to_+2": ["O7–O10 2.39 → 2.60", "Al6–O7 2.044 → 1.871", "Al7–O7 1.916 → 1.782", "Al7–O9 1.940 → 2.073", "Al9–O10 2.034 → 1.941", "Al6–O8 1.818 → 1.911", "Al6–F1 2.301 → 2.209"], "columns": "atom | place at x = 0, in Å from the defect's middle | move to x = 1, in Å | moments at x = 0 and 1, in μB | Bader charges likewise", "nearest_atoms": ["Al1 | -0.28 -0.27 -1.79 | -0.01 -0.01 0.02 | 0.00 0.00 | 2.58 2.58", "F1 | 1.41 -0.31 1.13 | 0.00 0.01 0.00 | 0.00 0.00 | -0.92 -0.93", "Cl1 | -0.88 0.86 0.93 | -0.01 0.11 -0.02 | 0.05 0.00 | -0.84 -0.88", "O1 | 0.49 -1.75 -1.12 | 0.01 0.00 -0.02 | 0.01 0.00 | -1.72 -1.72", "O2 | 0.69 1.14 -1.19 | 0.01 0.00 -0.01 | 0.00 0.00 | -1.72 -1.72", "O3 | -2.00 -0.19 -1.21 | -0.01 0.01 -0.01 | 0.00 0.00 | -1.72 -1.72", "Al2 | 2.22 -1.74 1.96 | 0.00 0.00 0.01 | 0.00 0.00 | 2.60 2.60", "Al3 | 2.15 1.13 0.15 | 0.00 0.00 0.00 | 0.00 0.00 | 2.60 2.60", "O4 | -1.07 -1.56 -3.17 | 0.00 0.00 0.01 | 0.00 0.00 | -1.73 -1.74", "O5 | -0.96 1.07 -3.18 | 0.00 0.01 -0.01 | 0.00 0.00 | -1.74 -1.74", "O6 | 1.26 -0.35 -3.18 | 0.01 0.00 -0.01 | 0.00 0.00 | -1.73 -1.73", "Al4 | -2.86 1.11 0.07 | 0.00 -0.01 0.01 | 0.00 0.00 | 2.58 2.58", "Al5 | -0.17 2.65 2.01 | 0.00 0.01 0.01 | 0.00 0.00 | 2.58 2.57", "Al6 | -0.28 -0.35 2.70 | -0.02 -0.08 -0.16 | 0.01 0.00 | 2.58 2.58", "O7 | -0.99 -1.69 1.33 | 0.02 0.07 -0.07 | 0.70 0.00 | -1.08 -1.69", "O8 | 0.50 1.19 3.25 | -0.01 -0.02 -0.03 | 0.00 0.00 | -1.71 -1.71", "Al7 | -0.23 -3.03 0.18 | -0.05 0.11 0.08 | 0.01 0.00 | 2.59 2.59", "Al8 | -2.77 -1.65 1.93 | 0.12 -0.01 -0.03 | 0.01 0.00 | 2.59 2.59", "O9 | 0.48 -4.28 -1.11 | -0.01 0.00 0.01 | 0.00 0.00 | -1.72 -1.72", "O10 | -1.89 -2.89 3.19 | -0.05 -0.04 0.09 | 0.15 0.00 | -1.60 -1.72", "Al9 | -2.66 -1.63 4.58 | 0.00 -0.03 -0.03 | 0.00 0.00 | 2.59 2.59"]}, "curves_in_HSE06": {"columns": "x | Q in u½Å | the cell's energy in eV above its own minimum, of Cl_O–F_O(+3) | of Cl_O–F_O(+2). Brackets mark a point that the curve leaves out, as one charge's electrons are changing their state there or before it, and a dash one that wasn't obtained.", "points": ["-1.62 | -2.89 | 2.606 | 7.465", "-1.20 | -2.13 | 1.403 | 5.289", "-0.79 | -1.40 | 0.602 | 3.550", "-0.38 | -0.68 | 0.144 | 2.172", "0.00 | 0.00 | 0.000 | 1.156", "0.25 | 0.44 | 0.059 | 0.660", "0.50 | 0.89 | 0.234 | 0.298", "0.75 | 1.33 | 0.512 | 0.076", "1.00 | 1.78 | (0.865) | 0.000", "1.34 | 2.39 | (1.316) | 0.148", "1.68 | 3.00 | – | 0.611", "2.02 | 3.60 | – | 1.414", "2.37 | 4.21 | – | 2.617"]}, "host_crystal": {"primitive_cell_Å": ["-4.7596 0.0000 0.0000", "2.3798 -4.1219 0.0000", "-2.3798 1.3740 4.3321"], "supercell_matrix": [[-2, -3, -1], [0, 2, -1], [3, 0, -1]], "nearest_image_Å": 12.7, "means_over_directions_in_r²SCAN": {"optical_permittivity": 3.1, "static_permittivity": 10.1, "mean_longitudinal_optical_phonon_meV": 108}, "masses_of_one_band_and_valley_in_HSE06": {"electron": {"density_of_states": 0.38, "harmonic_mean": 0.38}, "hole": {"density_of_states": 2.1, "harmonic_mean": 0.9}}}, "notes_on_the_results": {"notes_with_values_in_HSE06_unless_they_name_another_method": ["In the search for starts this pair at +2 lay above its separated parts at every Fermi level, so there it isn't bound, and would last only while they can't move.", "In r²SCAN the level lies outside the gap, so one of the two charges would give up its carrier to a band."]}, "run_times": ["HSE06 relaxation and search for lower electronic states in our DFT code, 3 runs (190 atoms): 17 to 26 s each on one H100.", "HSE06 in our DFT code: both charges' relaxations, the points of both curves, and the searches for lower electronic states (190 atoms): 137 s on one H100.", "HSE06 relaxation of the perfect supercell, and band edges in the primitive cell, in our DFT code (190 atoms): 22 s on one H200.", "HSE06 electron–phonon couplings with the band edges in our DFT code (190 atoms): 140 s on one H100.", "DD-r²SCAN in our DFT code: both charges' relaxations, the points of both curves, and the searches for lower electronic states (190 atoms): 225 s on one H100.", "DD-r²SCAN relaxation of the perfect supercell, and band edges in the primitive cell, in our DFT code (190 atoms): 15 s on one H100.", "HISS in our DFT code: both charges' relaxations, the points of both curves, and the searches for lower electronic states (190 atoms): 199 s on one H100.", "HISS relaxation of the perfect supercell, and band edges in the primitive cell, in our DFT code (190 atoms): 28 s on one H200.", "r²SCAN in our DFT code: both charges' relaxations, the points of both curves, and the searches for lower electronic states (190 atoms): 661 s on 32 vCPUs (AMD EPYC 9755).", "r²SCAN relaxation of the perfect supercell, and band edges in the primitive cell, in our DFT code (190 atoms): 20 s on 32 vCPUs (Intel Xeon)."]}